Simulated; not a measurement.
{"formula": "Y2MgCu", "space_group": "P4/mmm", "property": "relaxed structure and formation energy", "method": {"name": "r²SCAN", "program": "dft", "known_error": "On alloys and other crystals with few anions or none in our tests, it missed measured formation enthalpies by 0.05 eV per atom and volumes by 1.5% on average. Its competing phases and elements may have used any of our builds. Put on one zero, their energies agreed within 0.13 meV per atom in nine of ten, but about one magnetic run in fifty ended in another state."}, "notes": ["A learned potential took the relaxation's first steps, and DFT finished it. No distortion of lower symmetry was looked for, except any that an order of spins or orbitals brings, so the crystal may be unstable against one.", "The hull is built from a list of measured and predicted phases of these elements, in the same method. Most of those were relaxed by a learned potential and then loosely by DFT, which in a few left the potential's cell as it was.", "In our tests the cohesive energies of 22 transition metals missed by 0.4 eV per atom on average, and a compound carries its elements' errors in proportion.", "The states at the Fermi level are averaged over about 0.1 eV.", "The formation energy is relative to hcp Y (ferromagnetic in r²SCAN, unlike the real metal; the moments lower that metal by about 40 meV per Y atom), hcp Mg and fcc Cu.", "Our list of phases has no other structure of this formula, so none was compared."], "structure": {"cell": {"a": 3.507, "c": 7.947}, "sites": [["Y", "2g", 0, 0, 0.29], ["Mg", "1c", 0.5, 0.5, 0], ["Cu", "1d", 0.5, 0.5, 0.5]], "relaxed_in": "r²SCAN", "before_relaxation": {"source": "a calculated one from the Alexandria database", "space_group": "P4/mmm", "cell": {"a": 3.514, "c": 7.953}, "sites": [["Y", "2g", 0, 0, 0.2872], ["Mg", "1c", 0.5, 0.5, 0], ["Cu", "1d", 0.5, 0.5, 0.5]]}}, "values": {"formation_energy_eV_per_atom": -0.153, "energy_above_hull_meV_per_atom": 24, "cohesive_energy_eV_per_atom": 3.61, "band_gap_eV": 0.0, "states_at_fermi_level_per_eV_per_atom": 0.64, "unenhanced_sommerfeld_coefficient_mJ_per_K2_per_mol_of_atoms": 1.52, "density_g_per_cm3": 4.51, "volume_Å3_per_atom": 24.44, "magnetic_order": "none", "dimensions_of_bonding": 3, "is_polar": false, "nearest_neighbours_Å": {"Y–Cu": 2.99, "Y–Mg": 3.39}, "neighbours": {"Y": "4 Cu at 2.99 Å, 5 Y (1 at 3.34 and 4 at 3.51 Å) and 4 Mg at 3.39 Å", "Mg": "8 Y at 3.39 Å and 4 Mg at 3.51 Å", "Cu": "8 Y at 2.99 Å [cube]"}, "shortest_distances_of_other_pairs_Å": {"Cu–Cu": 3.51, "Mg–Cu": 3.97}, "lowest_mixture_of_other_formulas": [{"formula": "YCu", "space_group": "Pnma", "share_of_atoms": 0.5, "formation_energy_eV_per_atom": -0.242, "structure_is_from": "the Materials Project"}, {"formula": "YMg", "space_group": "Pm-3m", "share_of_atoms": 0.5, "formation_energy_eV_per_atom": -0.112, "structure_is_from": "the Materials Project"}], "energy_above_that_mixture_meV_per_atom": 24}, "notes_on_the_results": {"notes": ["The relaxed crystal is itself among the listed phases, one from Alexandria.", "No lower state came from starting with parallel or opposed spins."]}, "run_times": {"relaxation_and_ground_state": ["The learned potential PET-MAD, first guess at the structure, which DFT may not use (4 atoms): 11 s on 4 vCPUs (AMD EPYC).", "r²SCAN single point, 11 runs: from 6 s (4 atoms, 294 k-points, light settings) to 16 s (8 atoms, 196 k-points, spin-polarised, light settings) on 4 vCPUs (AMD EPYC), summing to 1.7 min.", "r²SCAN relaxation (4 atoms, 384 k-points, 6 steps): 18 s on 4 vCPUs (AMD EPYC).", "r²SCAN relaxation (4 atoms, 2,250 k-points, 5 steps): 12 s on 16 vCPUs (AMD EPYC).", "r²SCAN single point with band energies (4 atoms, 432 k-points, bands at 214 k-points): 11 s on 4 vCPUs (AMD EPYC).", "Together these used 13 vCPU-minutes."]}}